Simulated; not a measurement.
{"formula": "Na2PdC2", "space_group": "P-3m1", "property": "relaxed structure and formation energy", "method": {"name": "r²SCAN", "program": "dft", "known_error": "On alloys and other crystals with few anions or none in our tests, it missed measured formation enthalpies by 0.05 eV per atom and volumes by 1.5% on average. Its competing phases and elements may have used any of our builds. Put on one zero, their energies agreed within 0.13 meV per atom in nine of ten, but about one magnetic run in fifty ended in another state."}, "notes": ["A learned potential took the relaxation's first steps, and DFT finished it. No distortion of lower symmetry was looked for, except any that an order of spins or orbitals brings, so the crystal may be unstable against one.", "The hull is built from a list of measured and predicted phases of these elements, in the same method. Most of those were relaxed by a learned potential and then loosely by DFT, which in a few left the potential's cell as it was.", "In our tests the cohesive energies of 22 transition metals missed by 0.4 eV per atom on average, and a compound carries its elements' errors in proportion.", "Our list of phases has no other structure of this formula, so none was compared.", "In an intermetallic compound, boride, carbide or silicide of a transition metal, the gap in r²SCAN can be too wide as well as too narrow."], "values": {"formation_energy_eV_per_atom": -0.032, "energy_above_hull_meV_per_atom": 23, "cohesive_energy_eV_per_atom": 4.33, "band_gap_eV": 1.02, "gap_is_direct": false, "least_direct_gap_eV": 1.09, "density_g_per_cm3": 3.27, "volume_Å3_per_atom": 17.91, "magnetic_order": "none", "dimensions_of_bonding": 3, "is_polar": false, "nearest_neighbours_Å": {"C–C": 1.26, "Pd–C": 1.99, "Na–C": 2.61}, "neighbours": {"Na": "3 C at 2.61 Å [NaC₃, with angles of 116°; 3 more C at 3.12 Å]", "Pd": "2 C at 1.99 Å (180° apart)", "C": "1 C at 1.26 Å, 1 Pd at 1.99 Å (C–C–Pd 180°) and 3 Na at 2.61 Å"}, "shortest_distances_of_other_pairs_Å": {"Na–Pd": 2.96, "Na–Na": 3.44}, "lowest_mixture_of_other_formulas": [{"formula": "NaC64", "space_group": "P6_3/mmc", "share_of_atoms": 0.406, "formation_energy_eV_per_atom": -0.001, "structure_is_from": "the Materials Project"}, {"formula": "Na6Pd7", "space_group": "R-3m", "share_of_atoms": 0.371, "formation_energy_eV_per_atom": -0.148, "structure_is_from": "Alexandria"}, {"formula": "Na", "share_of_atoms": 0.222}], "energy_above_that_mixture_meV_per_atom": 23}, "measured": ["The measured highest zone-centre phonon that isn't an LO mode is 1862 cm⁻¹, the C–C stretch (quoted by Billetter, thesis, 2010).", "Measured: smallest direct gap 2.09 eV (powder, diffuse reflectance)."], "structure": {"cell": {"a": 4.44, "c": 5.245}, "sites": [["Na", "2d", "1/3", "2/3", 0.2812], ["Pd", "1a", 0, 0, 0], ["C", "2c", 0, 0, 0.3799]], "relaxed_in": "r²SCAN", "before_relaxation": {"source": "a calculated one from the Materials Project", "space_group": "P-3m1", "cell": {"a": 4.512, "c": 5.283}, "sites": [["Na", "2d", "1/3", "2/3", 0.2799], ["Pd", "1a", 0, 0, 0], ["C", "2c", 0, 0, 0.3799]]}}, "notes_on_the_results": {"notes": ["Through its 3 C, Na shares corners with 6 Na (Na–C–Na 116°). That count leaves out Pd.", "The formation energy is relative to bcc Na, fcc Pd (ferromagnetic in r²SCAN, unlike the real metal; the moments lower that metal by about 10 meV per Pd atom) and graphite.", "The relaxed crystal is itself among the listed phases, one from the Materials Project, and the Materials Project or the COD lists a sample in its space group.", "No moments survive from a start with parallel spins.", "The band gap is indirect, from A to L. The least direct gap lies at L."]}, "run_times": {"relaxation_and_ground_state": ["r²SCAN single point, 2 runs (5 atoms): 7 s (5×5×5 k-mesh, spin-polarised) and 8 s (525 k-points) on 4 vCPUs (AMD EPYC).", "r²SCAN relaxation (5 atoms, 5×5×5 k-mesh, 5 steps): 7 s on 4 vCPUs (AMD EPYC).", "r²SCAN single point with band energies, 2 runs (5 atoms, 5×5×5 k-mesh): 5 s (bands at 11 k-points) and 7 s (bands at 106 k-points) on 4 vCPUs (AMD EPYC).", "Together these used 2.3 vCPU-minutes."]}}